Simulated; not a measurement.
{"formula": "CuScSb2S5", "space_group": "Cmc2_1", "property": "point defect", "of": {"defect": "Zr on Sc's site"}, "method": {"name": "DD-RSH-CAM supercell at one k-point, with the atoms held where r²SCAN+rVV10 left them after a search in PBEsol, and corrected for its size", "program": "VASP 6.6.1, with our DFT code for the band gap and the permittivities, and pydefect 0.10.1 for the correction", "known_error": "Seventeen donors' levels were 0.19 eV from measured ones on average, but the six deeper than 0.1 eV were 0.4 off and the worst 1.7."}, "notes": ["Charges from +1 to −1 were calculated, in a supercell of 54 atoms whose images lie 10.6 Å apart. There, at one mean-value k-point, away from Γ, VASP relaxed twelve defect structures with PBEsol, and then, with r²SCAN+rVV10, the best at each charge that the defect held. A relaxation stops, often at its first step in the second functional, once it is predicted to gain under 4 meV more in the first or 8 meV in the second, and that gain is counted. One that runs out of steps may have up to 50 meV left. The size correction (after Kumagai and Oba) uses a static permittivity of 13 to 40 by axis.", "Only the nearest neighbours are listed, so longer bonds may be left out.", "A shallow level's depth isn't the hybrid's own, since the model takes its mass and permittivity from the study in r²SCAN.", "The remaining notes are on the crystal's structure and ground state.", "r²SCAN+rVV10 puts Cu's and Ag's filled d levels too high, so such a compound's gap is typically 0.6 to 1.1 eV too narrow, and can close."], "caution": "Some of these results are doubtful; see the notes after them.", "values": {"host_band_gap_eV": 1.68, "stable_charges": [1, 0], "transition_levels": [{"charges": "+1/0", "above_valence_band_eV": 1.67, "below_conduction_band_eV": 0.01, "kind": "shallow donor"}]}, "structure": {"cell": {"a": 3.777, "b": 17.925, "c": 11.718}, "sites": [["Cu", "4a", 0, 0.0737, 0], ["Sc", "4a", 0, 0.2997, 0.4495], ["Sb", "4a", 0, 0.3491, 0.7845], ["Sb", "4a", 0, 0.4123, 0.1866], ["S", "4a", 0, 0.0058, 0.163], ["S", "4a", 0, 0.1524, 0.4346], ["S", "4a", 0, 0.189, 0.0922], ["S", "4a", 0, 0.2115, 0.795], ["S", "4a", 0, 0.4412, 0.395]], "relaxed_in": "r²SCAN+rVV10", "starting_structure": "a calculated one from the Alexandria database"}, "ground_state": {"method": "r²SCAN+rVV10", "program": "our DFT code", "energy_above_hull_meV_per_atom": 16, "magnetic_order": "none"}, "notes_on_the_results": {"notes": ["VASP then ran DD-RSH-CAM on three of the defect's structures and on the perfect cell, with the atoms held. Those are the states that were stable in r²SCAN or might become so, with any other spin that lay lowest in PBEsol but that neither of the two could hold, and the hybrid hasn't tested any other charge. The valence-band top is the perfect cell's highest level, moved by r²SCAN's step from its k-point to the true top, and the gap of 1.7 eV is DD-RSH-CAM's by our DFT code. These values leave out spin–orbit coupling, which narrows the ground state's gap by 0.02 eV. DD-RSH-CAM's share of exact exchange falls from 100% at short range to 11% at long range, which is the inverse of the crystal's electronic permittivity, and is half way between at 0.4 Å. In our tests DD-RSH-CAM gives Cu₂O its measured gap, but makes those of CuCl, CuBr and CuI 0.5 to 0.8 eV too wide.", "As the Fermi level rises through the gap, the defect's charge goes from +1 to 0. (+1/0) is shallow: no deeper state of its electron was found, and a hydrogen-like model with a calculated band mass of 0.38 free-electron masses binds it by roughly 0.013 eV. No negative state was found to be stable in the gap (though the crossing (+1/−1) lies only 0.03 eV inside the conduction band).", "Counting from the valence-band top, the study from r²SCAN+rVV10's energies, in HSE06's gap of 1.6 eV, has (+1/0) at 1.56 eV. That puts (+1/0) 0.02 eV below HSE06's conduction-band bottom.", "At a charge of +1, it has 6 S at 2.50 to 2.64 Å and 2 Cu at 2.98 Å, where Sc had 6 S at 2.53 to 2.65 Å and 2 Cu at 3.01 Å.", "At a charge of −1, DD-RSH-CAM leaves a force of 1.1 eV/Å, net of any in the perfect cell, on an atom of a localised state that misses being stable by 0.08 eV, so that state might gain up to some tenths of an eV by relaxing.", "At a charge of +1 at least one starting structure didn't settle, or rearranged the whole cell, and is left out. Where Zr has a partly filled d or f shell, its levels are less sure, since its structures and spins come from semilocal functionals, and a hybrid too can misplace such a shell."]}, "run_times": {"this_property": ["Our DFT code, r²SCAN DFPT permittivity and Born charges with their ground state (18 atoms, 81 k-points, further k-points of its own for the field's response): 1.9 min on 16 vCPUs (Intel Xeon).", "Our DFT code, RPA@r²SCAN dielectric matrix at one q-point with its ground state (18 atoms, 3 k-points, 1,655 empty bands, 150 eV screening cutoff): 2.4 min on 16 vCPUs (Intel Xeon).", "Our DFT code, DD-RSH-CAM single point (18 atoms, 60 k-points): 3.6 min on 32 vCPUs (Intel Xeon).", "Our DFT code, DD-RSH-CAM's screened stand-in single point with band energies (18 atoms, 60 k-points, bands at 2 k-points): 4.3 min on 32 vCPUs (Intel Xeon).", "Our DFT code, r²SCAN single point, 2 runs (18 atoms): 16 s (24 k-points) and 47 s (120 k-points) on 4 vCPUs (AMD EPYC).", "Our DFT code, r²SCAN single point with band energies, 2 runs (18 atoms, 81 k-points): 16 s (bands at 16 k-points) and 26 s (bands at 86 k-points) on 16 vCPUs (AMD EPYC).", "Our DFT code, HSE06 single point with band energies (18 atoms, 60 k-points, bands at 2 k-points): 2.4 min on 32 vCPUs (Intel Xeon).", "Our DFT code, r²SCAN single point with band energies (18 atoms, 81 k-points, bands at 4 k-points): 25 s on 4 vCPUs (Intel Xeon).", "Our DFT code, r²SCAN DFPT Γ-point phonons, permittivity and Born charges with their ground state (18 atoms, 81 k-points, further k-points of its own for the field's response): 2.3 min on 16 vCPUs (Intel Xeon).", "pydefect, finite-size charge corrections, 19 runs: 2 to 3 s each on 4 vCPUs (AMD EPYC), summing to 48 s.", "Its runs, timed or not, include those on the perfect crystal, and the semilocal search for the defect's structures."]}}